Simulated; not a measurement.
{"formula": "Bi4GeS7", "space_group": "Cm", "property": "phonon spectrum", "method": {"name": "harmonic phonons by finite displacements in r²SCAN+rVV10", "program": "Our DFT code for the forces and phonopy 4.13 for the interpolation, with our own scripts for the force constants and sums", "known_error": "In our tests of r²SCAN, 11 of 136 crystals with a measured structure had an imaginary mode, and in 7 crystals whose lowest mode was at 20i to 73i cm⁻¹, VASP's lay within 9 cm⁻¹ of it."}, "notes": ["The force constants are from frozen waves at 6 distinct wavevectors, on a superlattice that is at least 7 Å across.", "The LO–TO splitting is from Born charges and ε∞ found by perturbation theory in our DFT code with r²SCAN.", "The optical frequencies at Γ are without the shift of the longitudinal modes.", "The zone's boundary is listed only where a wave doubles the cell.", "The dispersion's lines are in the reciprocal axes of the conventional cell, and run from Γ up to the wave that doubles the primitive cell. A point with * is interpolated, which is least sure for the lowest branches, and can make a real mode imaginary. At ζ = 0 the longitudinal modes have their shift for that direction. On a superlattice under 10 Å across, a low mode with * can be off by half or more, as one was in our test of HfVGe.", "A negative frequency is an imaginary one.", "Wavevectors q are in the reciprocal axes of the conventional cell.", "The vibrations are calculated without spin–orbit coupling, which can shift them with such heavy atoms.", "The remaining notes are on the crystal's structure and ground state.", "The ground state's two gaps alone don't show whether spin–orbit coupling has inverted the bands.", "Without spin–orbit coupling, the gap in r²SCAN+rVV10 of a compound of Pb, Bi or Po can be far wider than the real one, as it is in PbTe and Bi₂Te₃.", "With spin–orbit coupling a gap in r²SCAN+rVV10 is usually too narrow, unless the bands are inverted, so it needn't be nearer the real one than the gap without."], "caution": "Some of these results are doubtful; see the notes after them.", "structure": {"cell": {"a": 12.954, "b": 3.948, "c": 11.982, "beta": 105.05}, "sites": [["Bi", "2a", 0, 0, 0], ["Bi", "2a", 0.1419, 0, 0.426], ["Bi", "2a", 0.3061, 0, 0.1527], ["Bi", "2a", 0.6611, 0, 0.7484], ["Ge", "2a", 0.8962, 0, 0.5712], ["S", "2a", 0.0243, 0, 0.7722], ["S", "2a", 0.2789, 0, 0.6389], ["S", "2a", 0.3456, 0, 0.9436], ["S", "2a", 0.5272, 0, 0.5316], ["S", "2a", 0.662, 0, 0.0276], ["S", "2a", 0.7525, 0, 0.3532], ["S", "2a", 0.9615, 0, 0.2131]], "relaxed_in": "r²SCAN+rVV10", "starting_structure": "a calculated one from the Alexandria database"}, "values": {"has_imaginary_modes": true, "most_imaginary_frequency_cm-1": -49, "most_imaginary_at": "q = (0, 0, 1/2)", "highest_frequency_cm-1": 295, "optical_frequencies_at_gamma_cm-1": [-49, 10, 21, 40, 41, 45, 51, 56, 67, 79, 82, 92, 94, 110, 117, 134, 150, 164, 167, 180, 187, 207, 208, 214, 221, 224, 239, 245, 246, 257, 274, 278, 293], "highest_longitudinal_frequency_at_gamma_cm-1": 294, "frequencies_at_zone_boundary_cm-1": {"q = (0, 0, 1/2)": [-49, -11, -10, 19, 25, 35, 37, 39, 44, 51, 62, 72, 79, 83, 93, 95, 109, 124, 130, 152, 163, 168, 180, 207, 208, 214, 216, 218, 240, 245, 248, 250, 271, 277, 282, 294], "q = (1/2, 1/2, 0)": [-36, 26, 42, 46, 48, 52, 56, 60, 61, 63, 87, 92, 95, 104, 104, 119, 126, 141, 145, 165, 170, 174, 184, 196, 198, 209, 216, 224, 225, 230, 237, 242, 248, 254, 268, 285], "q = (1/2, 1/2, 1/2)": [-36, 16, 42, 47, 48, 52, 54, 58, 59, 66, 88, 91, 94, 100, 111, 117, 122, 141, 146, 164, 168, 176, 187, 195, 198, 203, 219, 221, 225, 232, 235, 244, 248, 260, 264, 285], "q = (1, 0, 0)": [-22, -6, 30, 35, 37, 38, 43, 44, 44, 46, 65, 77, 96, 104, 120, 120, 122, 140, 146, 156, 163, 187, 194, 197, 203, 213, 220, 225, 231, 235, 238, 254, 269, 276, 282, 291], "q = (1, 0, 1/2)": [-19, 17, 27, 28, 34, 38, 42, 44, 46, 46, 70, 77, 90, 98, 120, 120, 124, 139, 145, 156, 174, 180, 194, 198, 203, 209, 220, 228, 231, 235, 241, 258, 268, 270, 281, 293]}, "dispersion_cm-1": {"(ζ, 0, 0)": {"ζ = 0": [-49, 0, 0, 0, 10, 30, 40, 45, 51, 54, 61, 79, 80, 91, 94, 100, 117, 122, 149, 152, 167, 180, 186, 207, 207, 214, 219, 223, 234, 241, 245, 256, 269, 274, 278, 293], "ζ = 1/2*": [-33, 21, 23, 31, 35, 39, 43, 45, 49, 54, 62, 66, 93, 97, 112, 115, 128, 135, 143, 154, 160, 179, 187, 198, 202, 212, 220, 221, 230, 241, 244, 255, 270, 275, 283, 293], "ζ = 1": [-22, -6, 30, 35, 37, 38, 43, 44, 44, 46, 65, 77, 96, 104, 120, 120, 122, 140, 146, 156, 163, 187, 194, 197, 203, 213, 220, 225, 231, 235, 238, 254, 269, 276, 282, 291]}, "(0, ζ, 0)": {"ζ = 0": [-4, 0, 0, 0, 21, 39, 41, 45, 45, 53, 56, 67, 82, 87, 92, 110, 117, 134, 150, 164, 165, 180, 187, 204, 208, 214, 221, 224, 239, 244, 246, 257, 259, 274, 278, 293], "ζ = 1/2*": [-31, 30, 42, 46, 51, 54, 57, 61, 62, 70, 84, 92, 95, 105, 106, 119, 130, 143, 151, 154, 169, 177, 188, 192, 193, 201, 209, 221, 226, 234, 237, 245, 248, 259, 269, 286], "ζ = 1": [-22, -6, 30, 35, 37, 38, 43, 44, 44, 46, 65, 77, 96, 104, 120, 120, 122, 140, 146, 156, 163, 187, 194, 197, 203, 213, 220, 225, 231, 235, 238, 254, 269, 276, 282, 291]}, "(0, 0, ζ)": {"ζ = 0": [-49, 0, 0, 0, 10, 24, 40, 41, 48, 51, 57, 73, 79, 85, 94, 98, 111, 123, 134, 150, 164, 167, 180, 206, 207, 214, 217, 224, 238, 245, 245, 252, 273, 276, 282, 294], "ζ = 1/4*": [-49, -8, 7, 16, 17, 24, 39, 40, 48, 51, 59, 72, 79, 84, 94, 96, 110, 123, 132, 151, 164, 168, 180, 207, 207, 214, 217, 220, 239, 245, 246, 251, 272, 276, 282, 294], "ζ = 11/24*": [-49, -10, -10, 19, 24, 34, 37, 39, 44, 51, 62, 72, 79, 83, 93, 95, 109, 124, 130, 152, 163, 168, 180, 207, 208, 214, 216, 218, 240, 245, 248, 250, 271, 277, 282, 294], "ζ = 1/2": [-49, -11, -10, 19, 25, 35, 37, 39, 44, 51, 62, 72, 79, 83, 93, 95, 109, 124, 130, 152, 163, 168, 180, 207, 208, 214, 216, 218, 240, 245, 248, 250, 271, 277, 282, 294]}}, "density_of_states": {"bin_width_cm-1": 20, "percent_of_modes": [1, 6, 12, 8, 7, 7, 4, 4, 7, 9, 9, 9, 6, 5, 3], "percent_imaginary": 2.3}, "mean_frequency_cm-1": null, "zero_point_energy_meV_per_atom": null, "vibrational_entropy_J_per_K_mol_atoms": null, "isochoric_heat_capacity_J_per_K_mol_atoms": null}, "ground_state": {"method": "r²SCAN+rVV10", "program": "our DFT code", "energy_above_hull_meV_per_atom": 49, "magnetic_order": "none"}, "notes_on_the_results": {"notes": ["There are imaginary modes at 6 of the 6 wavevectors that were calculated. The lowest calculated mode is 49i cm⁻¹ at q = (0, 0, 1/2). It has 50% of its kinetic energy on S and 46% on Ge, and moves the atoms mostly along b. S moves furthest. So the crystal would distort at 0 K, unless zero-point motion prevents it. Heat can make such a structure stable, which harmonic phonons can't show.", "The sums over the modes don't count as values, since they need every mode to be real. With every imaginary mode, which is 2.3% of all, taken as a real one of the same size, the sums over the zone give a mean frequency of 145 cm⁻¹, a zero-point energy of 27.0 meV per atom, and at 298 K an entropy of 40.3 and a heat capacity of 23.7 J/(K·mol of atoms).", "The remaining notes are on the crystal's structure and ground state.", "The crystal's relaxation moved far from the starting structure.", "The crystal's strongest bonds, judged by their lengths, formed layers before its relaxation, and now form a three-dimensional network."]}, "run_times": {"this_property": ["Our DFT code, r²SCAN+rVV10 single point (12 atoms, 96 k-points): 26 s on 4 vCPUs (AMD EPYC).", "Our DFT code, r²SCAN+rVV10 single point, 192 runs: from 12 s (12 atoms, 96 k-points) to 91 s (24 atoms, 48 k-points) on 16 vCPUs (AMD EPYC), summing to 81 min.", "Our DFT code, r²SCAN DFPT permittivity and Born charges with their ground state (12 atoms, 80 k-points, 540-point k-mesh for the density and further k-points of its own for the field's response): 2.3 min on 16 vCPUs (AMD EPYC).", "phonopy, phonon spectrum and thermal properties from given force constants (12 atoms): 4 s on 4 vCPUs (AMD EPYC).", "phonopy, phonon density of states from given force constants (12 atoms): 2 s on 4 vCPUs (AMD EPYC).", "phonopy, phonon dispersion from given force constants (12 atoms): 2 s on 4 vCPUs (AMD EPYC).", "Together these used 22 vCPU-hours."]}}